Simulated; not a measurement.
{"formula": "Mg3MoPd12", "space_group": "P4/mmm", "property": "relaxed structure and formation energy", "method": {"name": "r²SCAN", "program": "dft", "known_error": "On alloys and other crystals with few anions or none in our tests, it missed measured formation enthalpies by 0.05 eV per atom and volumes by 1.5% on average. Its competing phases and elements may have used any of our builds. Put on one zero, their energies agreed within 0.13 meV per atom in nine of ten, but about one magnetic run in fifty ended in another state."}, "notes": ["A learned potential took the relaxation's first steps, and DFT finished it. No distortion of lower symmetry was looked for, except any that an order of spins or orbitals brings, so the crystal may be unstable against one.", "The hull is built from a list of measured and predicted phases of these elements, in the same method. Most of those were relaxed by a learned potential and then loosely by DFT, which in a few left the potential's cell as it was.", "In our tests the cohesive energies of 22 transition metals missed by 0.4 eV per atom on average, and a compound carries its elements' errors in proportion.", "The states at the Fermi level are averaged over about 0.1 eV.", "A label such as Mg1 counts that element's sites, in the structure's order.", "The formation energy is relative to hcp Mg, bcc Mo and fcc Pd (ferromagnetic in r²SCAN, unlike the real metal; the moments lower that metal by about 10 meV per Pd atom).", "Our list of phases has no other structure of this formula, so none was compared."], "values": {"formation_energy_eV_per_atom": -0.371, "energy_above_hull_meV_per_atom": 13, "cohesive_energy_eV_per_atom": 4.12, "band_gap_eV": 0.0, "states_at_fermi_level_per_eV_per_atom": 0.74, "unenhanced_sommerfeld_coefficient_mJ_per_K2_per_mol_of_atoms": 1.73, "density_g_per_cm3": 9.94, "volume_Å3_per_atom": 15.1, "magnetic_order": "none", "dimensions_of_bonding": 3, "is_polar": false, "nearest_neighbours_Å": {"Mo–Pd": 2.72, "Pd–Pd": 2.72, "Mg–Pd": 2.76}, "neighbours": {"Mg1 and Mg2": "12 Pd at 2.76 to 2.86 Å [cuboctahedron]", "Mo": "12 Pd (8 at 2.72 and 4 at 2.76 Å) [cuboctahedron]", "Pd1, Pd3 and Pd4": "4 Mg at 2.76 to 2.79 Å and 8 Pd at 2.76 to 2.81 Å [cuboctahedron]", "Pd2": "8 Pd at 2.72 Å and 4 Mo at 2.76 Å [cuboctahedron]", "Pd5": "2 Mo at 2.72 Å, 8 Pd (2 at 2.72, 4 at 2.76 and 2 at 2.81 Å) and 2 Mg at 2.86 Å [cuboctahedron]"}, "shortest_distances_of_other_pairs_Å": {"Mg–Mg": 3.91, "Mo–Mo": 3.91, "Mg–Mo": 3.98}, "lowest_mixture_of_other_formulas": [{"formula": "MgPd3", "space_group": "I4/mmm", "share_of_atoms": 0.5, "formation_energy_eV_per_atom": -0.471, "structure_is_from": "the Materials Project"}, {"formula": "MgMoPd6", "space_group": "P4/mmm", "share_of_atoms": 0.5, "formation_energy_eV_per_atom": -0.295, "structure_is_by_analogy": true}], "energy_above_that_mixture_meV_per_atom": 13}, "structure": {"cell": {"a": 3.906, "c": 15.831}, "sites": [["Mg", "1a", 0, 0, 0], ["Mg", "2g", 0, 0, 0.2489], ["Mo", "1b", 0, 0, 0.5], ["Pd", "1c", 0.5, 0.5, 0], ["Pd", "1d", 0.5, 0.5, 0.5], ["Pd", "2h", 0.5, 0.5, 0.2533], ["Pd", "4i", 0, 0.5, 0.1258], ["Pd", "4i", 0, 0.5, 0.3807]], "relaxed_in": "r²SCAN", "before_relaxation": {"source": "a calculated one from the Alexandria database", "space_group": "P4/mmm", "cell": {"a": 3.953, "c": 15.891}, "sites": [["Mg", "1a", 0, 0, 0], ["Mg", "2g", 0, 0, 0.2488], ["Mo", "1b", 0, 0, 0.5], ["Pd", "1c", 0.5, 0.5, 0], ["Pd", "1d", 0.5, 0.5, 0.5], ["Pd", "2h", 0.5, 0.5, 0.2527], ["Pd", "4i", 0, 0.5, 0.1255], ["Pd", "4i", 0, 0.5, 0.3804]]}}, "notes_on_the_results": {"notes": ["No lower state came from starting with parallel or opposed spins."]}, "run_times": {"relaxation_and_ground_state": ["The learned potential PET-MAD, first guess at the structure, which DFT may not use (16 atoms): 9 s on 4 vCPUs (AMD EPYC).", "r²SCAN single point, 5 runs (16 atoms): from 16 s (32 k-points, spin-polarised) to 19 s (196 k-points, light settings) on 4 vCPUs (Intel Xeon), summing to 87 s.", "r²SCAN single point, 7 runs: from 7 s (16 atoms, 243 k-points, spin-polarised, light settings) to 44 s (32 atoms, 128 k-points, spin-polarised, light settings) on 16 vCPUs, summing to 2.0 min.", "r²SCAN relaxation (16 atoms, 196 k-points, 4 steps): 16 s on 16 vCPUs (Intel Xeon).", "r²SCAN single point with band energies (16 atoms, 196 k-points, bands at 111 k-points): 12 s on 16 vCPUs (AMD EPYC).", "Together these used 47 vCPU-minutes."]}}